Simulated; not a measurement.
{"formula": "C6H8MnO4S2", "space_group": "P2_12_12", "property": "electronic permittivity and Born charges", "method": {"name": "HSE06 perturbation theory, with the ions held, on the structure from r²SCAN+rVV10, in its magnetic order", "program": "dft", "known_error": "In our tests of HSE06 on 15 magnetic insulators, beside four in which it gave no value or didn't finish, the electronic permittivity was typically 6% from the measured one, and no crystal's mean error was much over 10%, except in two compounds of Eu, whose values were 20 and 51% too high, but no tested crystal was molecular or hydrogen-bonded or was made of layers or chains."}, "notes": ["The indices and the reflectance, at normal incidence, hold well below the gap and above the vibrations, and the polarisability is by Clausius and Mossotti's relation. A single permittivity is a mean over directions, and the single index and the reflectance follow from the mean electronic permittivity. The principal indices are listed lowest first, and the birefringence is their spread.", "Tensors have x along a and y in the plane of a and b, and a Born tensor is that of the atom at its site's listed position, with a row for each direction of the field. An element's sites are numbered in the structure's order.", "The structure's stability wasn't tested in HSE06.", "The remaining notes are on the crystal's structure and ground state.", "Without a U, the gap in r²SCAN+rVV10 of a compound with moments on an open d shell can be several times too narrow.", "r²SCAN+rVV10 can choose the wrong magnetic order, or give one to a crystal that really has none."], "values": {"electronic_permittivity": 2.92, "refractive_index": 1.71, "principal_refractive_indices": [1.671, 1.674, 1.778], "birefringence": 0.107, "reflectance_below_the_gap": 0.068, "electronic_polarisability_Å3_per_formula_unit": 19.4, "electronic_permittivity_tensor": [[2.79, 0, 0], [0, 3.16, 0], [0, 0, 2.8]], "born_charges_e": [{"site": "Mn", "mean": 2.38, "tensor": [[2.04, -0.11, 0], [-0.15, 2.82, 0], [0, 0, 2.29]]}, {"site": "H1", "mean": 0.04, "tensor": [[0.04, -0.08, 0.01], [-0.12, 0.06, 0.02], [-0.03, 0.08, 0]]}, {"site": "H2", "mean": 0.18, "tensor": [[0.07, -0.1, -0.02], [-0.15, 0.27, 0.02], [-0.07, 0, 0.19]]}, {"site": "H3", "mean": 0.07, "tensor": [[0.04, 0.06, 0.05], [0.12, 0.03, -0.07], [0.05, -0.04, 0.14]]}, {"site": "H4", "mean": 0.04, "tensor": [[0.08, -0.09, 0.02], [-0.01, -0.07, -0.06], [0.04, -0.04, 0.11]]}, {"site": "C1", "mean": -0.06, "tensor": [[-0.16, 0.38, -0.16], [0.22, 0.16, 0.02], [-0.16, 0.09, -0.19]]}, {"site": "C2", "mean": 0.04, "tensor": [[0.01, -0.12, -0.19], [-0.12, 0.12, 0.29], [-0.1, 0.29, 0]]}, {"site": "C3", "mean": 1.74, "tensor": [[1.44, 0.76, -0.46], [0.68, 2.61, 0.68], [-0.63, 0.48, 1.17]]}, {"site": "O1", "mean": -1.42, "tensor": [[-0.95, -0.38, 0.12], [-0.03, -2.09, -0.74], [0.31, -0.32, -1.21]]}, {"site": "O2", "mean": -1.68, "tensor": [[-1.47, 0.84, 0.39], [1.11, -2.34, -0.19], [0.32, -0.1, -1.22]]}, {"site": "S", "mean": -0.13, "tensor": [[-0.11, 0.09, -0.23], [0.13, -0.15, 0.14], [-0.34, 0.13, -0.14]]}]}, "structure": {"cell": {"a": 5.537, "b": 9.276, "c": 8.091}, "sites": [["Mn", "2a", 0, 0, 0.0146], ["H", "4c", 0.0141, 0.2916, 0.4046], ["H", "4c", 0.162, 0.6214, 0.2539], ["H", "4c", 0.1774, 0.9315, 0.5487], ["H", "4c", 0.2422, 0.0815, 0.4236], ["C", "4c", 0.0528, 0.7171, 0.2777], ["C", "4c", 0.1338, 0.9832, 0.431], ["C", "4c", 0.16, 0.2887, 0.1579], ["O", "4c", 0.2061, 0.1866, 0.0619], ["O", "4c", 0.2205, 0.9046, 0.834], ["S", "4c", 0.2464, 0.8731, 0.2623]], "relaxed_in": "r²SCAN+rVV10", "starting_structure": "a measured one from the Crystallography Open Database"}, "ground_state": {"method": "r²SCAN+rVV10", "program": "dft", "energy_above_hull_meV_per_atom": 157, "magnetic_order": "antiferromagnetic"}, "notes_on_the_results": {"notes": ["Light that passes straight through the layers has indices of 1.671 and 1.778, which differ by 0.107.", "The remaining notes are on the crystal's structure and ground state.", "Its volume ends 5% smaller than in the measured structure from which it began. The calculation leaves out thermal and zero-point expansion."]}, "run_times": {"this_property": ["HSE06 single point (42 atoms, 8 k-points, spin-polarised): 42 s on 16 vCPUs (AMD EPYC).", "HSE06 DFPT permittivity and Born charges with their ground state (42 atoms, 8 k-points, further k-points of its own for the field's response, spin-polarised): 4.0 min on 32 vCPUs (AMD EPYC).", "Together these used 2.3 vCPU-hours."]}}